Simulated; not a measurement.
{"formula": "La6ZnIn", "space_group": "I4/mmm", "property": "Bader charges", "method": {"name": "r²SCAN, with Bader's analysis of the density", "program": "our DFT code", "known_error": "In our tests on over 100 crystals, our DFT code's and VASP's mean charges of an element differed by 0.01 e in the median, and by about 0.3 e at most, in perchlorates, where our DFT code's match a calculation with all the electrons."}, "notes": ["Sites are numbered by element in the order of the structure's list, and are given only where an element's atoms differ by 0.05 e or more.", "A Bader charge is not an oxidation state: in a salt it's usually smaller, and in an alloy it also counts how the atoms share the space.", "Our own script averages the atoms' charges, and gives any maximum of the density on a bond between two like atoms of a non-metal or metalloid to those atoms.", "Electrons between the atoms, as in an electride, count as an atom's unless the density has a maximum there.", "The remaining notes are on the crystal's structure and ground state.", "r²SCAN can give a metal moments that are too large, or that the real one lacks, and can choose the wrong order."], "structure": {"cell": {"a": 5.566, "c": 17.611}, "sites": [["La", "4e", 0, 0, 0.2518], ["La", "8g", 0, 0.5, 0.1042], ["Zn", "2a", 0, 0, 0], ["In", "2b", 0, 0, 0.5]], "relaxed_in": "r²SCAN", "starting_structure": "a calculated one from the Alexandria database"}, "values": {"mean_charges_e": {"La": 0.45, "Zn": -1.17, "In": -1.54}, "charges_of_unlike_sites_e": {"La1": 0.07, "La2": 0.64}, "mean_basin_volumes_Å3": {"La": 34.2, "Zn": 30.5, "In": 37.0}}, "ground_state": {"method": "r²SCAN", "program": "our DFT code", "energy_above_hull_meV_per_atom": 28, "magnetic_order": "antiferromagnetic"}, "run_times": {"this_property": ["Our DFT code, r²SCAN single point with Bader charges (16 atoms, 243 k-points, spin-polarised): 2.0 min on 16 vCPUs (AMD EPYC)."]}}